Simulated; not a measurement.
{"material": "amorphous SiO₂/largely crystalline HfO₂ with an oxide layer of 50% La and 50% Th", "family": "dipole layers between amorphous silica and largely crystalline hafnia", "design": {"dopant": "Th", "codopant": "La", "share": 50}, "added_cations_1e14_per_cm2": {"La": 3.63, "Th": 3.63}, "method": "Learned potentials made this structure. NEP89 quenched the two films, and PET-MAD relaxed them, and then, with every mass set to 25 u, melted the middle of the stack at 5000 K, held it at 3200 K for 4.5 ps, cooled it to 1400 K in 9 ps and then to 100 K, and relaxed it. r²SCAN at 500 eV (PAW, Γ point, dipole correction) then relaxed it for up to 12 steps, towards 0.12 eV/Å. Atoms tagged 0 stayed where the potentials put them, and those tagged 2 moved as one body. The undoped stacks' and crystalline oxides' values were calculated beforehand in the DFT code, with the same PAW files. A threshold shift is the vacuum step of a blank, which is the same stack with a layer of HfO₂, less this stack's.", "check_against_measurements": "This method missed its check: for six elements, differences between mean shifts were 0.32 V off, where 0.25 was allowed and predicting no change gives 0.44. That supports a large change's direction, and not its size. The other quantities are unchecked. No measured shift was compared for Th.", "limits": "There is no silicon channel, gate metal or fixed charge, and the layer was put at the interface by hand. The potentials have no explicit long-range electrostatics. PET-MAD's energies favour large dipoles more than r²SCAN's do, so it probably exaggerates differences between layers. The slab's free faces can set its gap. The melt's height is fixed by an assumed volume for each oxide, which the added thickness mostly repeats.", "note": "This is one small glass. Its step scatters from glass to glass by 0.6 to 1.2 V, depending on the layer, so only the mean of many is a prediction. A state's shares are as the DFT code divides it among the atoms, and another division would give other shares.", "zero_of_the_shifts": "The blank only adds HfO₂ to HfO₂, which should shift nothing, yet its vacuum step lies 0.26 ± 0.05 V from that of the stack with no layer, for an unknown cause. So the zero of these shifts is unsure by about that much, and those from the blank were mostly more negative than the measured ones.", "threshold_shift_of_all_cells_V": {"mean": -0.472, "standard_error": 0.069, "cells": 128, "mean_from_the_stack_with_no_layer": -0.207}, "r2SCAN": {"vacuum_step_hafnia_less_silica_eV": -0.752, "slab_gap_eV": 3.814, "highest_filled_state_shares": {"O": 0.93, "Si": 0.01, "Hf": 0.01, "Th": 0.04, "La": 0.01}, "lowest_empty_state_shares": {"O": 0.44, "Si": 0.0, "Hf": 0.54, "Th": 0.01, "La": 0.0}, "threshold_shift_V": -0.338, "largest_force_left_eV_per_angstrom": 0.119, "dopants": {"La": {"effective_coordination_number": 6.14, "oxygen_bond_angstrom": 2.475, "share_of_its_oxygens_on_Si": 0.5, "share_of_its_oxygens_on_Hf": 0.55}, "Th": {"effective_coordination_number": 5.95, "oxygen_bond_angstrom": 2.365, "share_of_its_oxygens_on_Si": 0.45, "share_of_its_oxygens_on_Hf": 0.5}}, "Si_O_Si_bridges": 38, "oxygens_on_one_Si": 19, "O_O_bonds": 0}, "structure_from_the_learned_potentials": {"cell_angstrom": [10.5, 10.5, 30.0], "elements": "O O O Si O O Si Si O O O O O O Si O O Si Si O O O Si O O Si Si Si Si O O O Si Si O O O O O O O O O Si O Si O O O O O O Si Si Si O Si O Si O Si O O Si O Si Si O O O O O O O Hf Hf O O O Hf O O O Hf O Hf Hf O O O O Hf O Hf O O Hf O Hf O Hf O O Hf O Hf O O O O O O Hf O O O O Hf Hf Hf O O O O O Hf O Hf O O O Hf Hf Hf O O Hf O Hf O O O O O O Th La La Th Th O O O O O O O O O O O Th O La La O", "tags": "0101010001001100011110011111000000101000011100110011001110000000111100112121111221111222211111112111122221221222211122112221111212112112212211211111111111111111111111", "positions_angstrom": [[1.491, 1.993, 8.95], [2.397, 3.982, 10.63], [9.067, 2.102, 5.444], [4.456, 9.09, 11.978], [9.126, 8.83, 7.602], [0.683, 6.379, 11.923], [10.117, 4.784, 8.326], [3.852, 3.66, 6.613], [1.049, 8.034, 7.669], [4.213, 8.356, 10.569], [8.272, 7.332, 5.602], [5.706, 0.946, 8.171], [7.281, 2.184, 9.884], [0.2, 10.21, 9.089], [5.2, 6.271, 7.228], [8.322, 10.027, 5.407], [3.523, 3.583, 8.173], [0.494, 1.053, 9.933], [9.221, 2.164, 13.679], [8.131, 4.897, 17.007], [8.477, 2.665, 15.08], [2.605, 4.09, 5.701], [10.39, 8.672, 8.605], [2.712, 2.177, 12.85], [4.322, 4.726, 13.743], [8.4, 2.727, 10.957], [7.43, 9.1, 11.344], [5.564, 5.349, 14.601], [1.323, 4.971, 6.076], [8.034, 4.657, 5.798], [4.728, 7.453, 6.222], [4.507, 6.543, 8.675], [7.152, 0.854, 8.922], [3.943, 8.838, 6.518], [2.213, 6.955, 9.75], [4.949, 4.838, 6.524], [0.021, 5.153, 9.827], [9.481, 3.463, 7.622], [6.614, 1.457, 5.726], [8.233, 0.871, 7.703], [0.058, 4.29, 5.336], [7.415, 10.072, 9.952], [8.123, 2.098, 12.469], [3.573, 7.716, 9.267], [1.112, 4.947, 7.704], [1.286, 8.006, 6.056], [9.78, 2.03, 10.353], [6.016, 9.437, 12.098], [4.82, 10.1, 6.091], [6.773, 6.34, 7.489], [8.445, 4.302, 11.244], [10.239, 7.748, 9.902], [9.26, 3.594, 6.005], [5.319, 1.043, 6.581], [2.383, 3.302, 9.251], [3.738, 0.056, 11.928], [2.322, 0.652, 12.474], [9.29, 6.03, 7.687], [9.034, 8.709, 5.977], [0.013, 8.662, 5.328], [8.076, 6.075, 6.605], [2.578, 8.879, 5.668], [1.52, 6.485, 5.579], [8.101, 0.973, 6.08], [0.134, 2.894, 13.457], [0.767, 6.558, 10.343], [5.726, 10.279, 15.863], [7.569, 7.51, 11.074], [3.565, 8.89, 8.097], [4.25, 2.17, 6.185], [1.259, 0.596, 11.265], [8.548, 9.33, 12.513], [6.868, 5.413, 23.966], [9.738, 3.434, 19.925], [4.156, 5.65, 24.065], [6.51, 0.185, 18.514], [10.361, 5.463, 18.747], [3.212, 9.28, 21.99], [7.638, 9.074, 18.29], [4.272, 1.747, 24.105], [8.18, 0.298, 24.107], [2.418, 0.659, 20.634], [7.375, 4.174, 20.88], [1.114, 7.017, 19.302], [4.681, 0.475, 19.392], [6.937, 7.34, 23.279], [1.374, 3.606, 22.496], [5.234, 7.363, 24.498], [10.454, 3.53, 24.085], [0.097, 7.892, 17.705], [2.434, 5.497, 18.703], [0.42, 9.907, 17.874], [4.661, 7.572, 19.7], [3.652, 9.31, 20.077], [8.262, 1.475, 21.766], [9.749, 10.192, 16.346], [9.53, 9.12, 23.9], [7.76, 1.862, 18.461], [4.05, 5.587, 20.115], [9.289, 7.622, 14.741], [9.164, 1.562, 19.959], [7.996, 8.098, 24.672], [8.283, 6.223, 22.134], [9.146, 5.15, 23.659], [5.663, 1.997, 22.672], [3.503, 2.205, 19.909], [2.686, 2.157, 23.023], [4.866, 5.437, 22.25], [7.084, 10.303, 20.416], [2.302, 5.063, 23.502], [2.95, 0.039, 24.265], [8.455, 9.054, 22.19], [6.358, 3.919, 22.517], [7.777, 6.807, 19.559], [2.885, 2.847, 18.18], [1.972, 3.543, 20.544], [10.229, 6.81, 24.145], [4.145, 8.977, 23.735], [8.506, 8.644, 20.151], [8.837, 9.52, 14.57], [4.603, 3.697, 24.58], [5.464, 0.058, 24.225], [7.991, 3.337, 23.564], [5.273, 9.367, 17.144], [2.351, 6.612, 20.999], [8.93, 5.356, 20.393], [6.169, 1.22, 16.547], [9.357, 1.842, 23.442], [9.769, 0.702, 14.025], [0.178, 0.392, 24.052], [2.034, 8.865, 19.078], [7.42, 3.134, 16.639], [6.8, 0.157, 22.599], [0.906, 3.61, 18.706], [9.846, 10.119, 19.69], [2.849, 7.39, 23.961], [1.659, 0.261, 22.532], [4.989, 6.438, 15.686], [1.266, 6.868, 22.753], [5.77, 8.811, 22.332], [0.282, 1.798, 21.915], [10.488, 5.116, 22.023], [0.808, 8.836, 22.868], [4.971, 5.262, 18.323], [6.918, 5.73, 13.85], [2.939, 8.682, 15.137], [1.726, 4.485, 12.975], [4.719, 2.304, 13.977], [10.169, 6.008, 16.163], [3.348, 4.745, 16.664], [4.484, 0.013, 14.879], [3.842, 8.232, 13.2], [4.672, 3.628, 20.561], [1.886, 10.331, 13.813], [10.168, 7.39, 20.617], [2.034, 6.589, 15.726], [1.992, 10.129, 16.587], [0.948, 4.048, 16.691], [5.836, 3.951, 15.612], [0.287, 1.645, 18.312], [6.97, 9.616, 15.115], [8.705, 6.241, 12.56], [10.172, 5.285, 14.107], [1.102, 1.622, 15.546], [6.336, 7.061, 17.72], [3.079, 2.871, 15.362]]}, "structure_after_r2SCAN": {"cell_angstrom": [10.5, 10.5, 30.0], "elements": "O O O Si O O Si Si O O O O O O Si O O Si Si O O O Si O O Si Si Si Si O O O Si Si O O O O O O O O O Si O Si O O O O O O Si Si Si O Si O Si O Si O O Si O Si Si O O O O O O O Hf Hf O O O Hf O O O Hf O Hf Hf O O O O Hf O Hf O O Hf O Hf O Hf O O Hf O Hf O O O O O O Hf O O O O Hf Hf Hf O O O O O Hf O Hf O O O Hf Hf Hf O O Hf O Hf O O O O O O Th La La Th Th O O O O O O O O O O O Th O La La O", "tags": "0101010001001100011110011111000000101000011100110011001110000000111100112121111221111222211111112111122221221222211122112221111212112112212211211111111111111111111111", "positions_angstrom": [[1.491, 1.993, 8.95], [2.447, 3.907, 10.669], [9.067, 2.102, 5.444], [4.527, 9.106, 11.917], [9.126, 8.83, 7.602], [0.714, 6.44, 11.916], [10.117, 4.784, 8.326], [3.852, 3.66, 6.613], [1.049, 8.034, 7.669], [4.31, 8.37, 10.512], [8.272, 7.332, 5.602], [5.706, 0.946, 8.171], [7.238, 2.196, 9.842], [0.17, 10.24, 8.954], [5.2, 6.271, 7.228], [8.322, 10.027, 5.407], [3.523, 3.583, 8.173], [0.453, 1.032, 9.868], [9.104, 2.089, 13.602], [7.925, 4.803, 16.79], [8.323, 2.466, 15.006], [2.605, 4.09, 5.701], [10.39, 8.672, 8.605], [2.392, 1.894, 12.901], [4.119, 4.66, 13.449], [8.374, 2.765, 10.877], [7.386, 9.048, 11.207], [5.395, 5.266, 14.265], [1.323, 4.971, 6.076], [8.034, 4.657, 5.798], [4.728, 7.453, 6.222], [4.507, 6.543, 8.675], [7.152, 0.854, 8.922], [3.943, 8.838, 6.518], [2.229, 6.999, 9.751], [4.949, 4.838, 6.524], [0.067, 5.178, 9.818], [9.481, 3.463, 7.622], [6.614, 1.457, 5.726], [8.233, 0.871, 7.703], [0.058, 4.29, 5.336], [7.48, 10.076, 9.889], [8.028, 2.172, 12.379], [3.597, 7.725, 9.264], [1.112, 4.947, 7.704], [1.286, 8.006, 6.056], [9.76, 2.025, 10.313], [6.054, 9.603, 11.992], [4.82, 10.1, 6.091], [6.773, 6.34, 7.489], [8.421, 4.342, 11.033], [10.236, 7.767, 9.909], [9.26, 3.594, 6.005], [5.319, 1.043, 6.581], [2.416, 3.265, 9.274], [3.671, 0.004, 11.833], [2.176, 0.381, 12.386], [9.29, 6.03, 7.687], [9.034, 8.709, 5.977], [0.013, 8.662, 5.328], [8.076, 6.075, 6.605], [2.578, 8.879, 5.668], [1.52, 6.485, 5.579], [8.101, 0.973, 6.08], [-0.01, 2.871, 13.481], [0.79, 6.59, 10.346], [5.556, 10.341, 15.57], [7.322, 7.495, 10.818], [3.565, 8.89, 8.097], [4.25, 2.17, 6.185], [1.158, 0.387, 11.15], [8.547, 9.008, 12.375], [6.718, 5.176, 23.612], [9.632, 3.248, 19.577], [4.006, 5.413, 23.712], [6.417, -0.002, 18.208], [10.269, 5.279, 18.433], [3.059, 9.054, 21.65], [7.552, 8.902, 17.926], [4.123, 1.511, 23.752], [8.03, 0.062, 23.754], [2.287, 0.438, 20.287], [7.251, 3.955, 20.541], [1.018, 6.81, 19.022], [4.568, 0.265, 19.069], [6.788, 7.104, 22.926], [1.224, 3.369, 22.143], [5.085, 7.126, 24.145], [10.304, 3.294, 23.732], [0.042, 7.722, 17.422], [2.344, 5.313, 18.372], [0.446, 9.745, 17.64], [4.576, 7.346, 19.348], [3.598, 9.092, 19.772], [8.112, 1.222, 21.406], [9.815, 10.027, 16.07], [9.381, 8.884, 23.547], [7.669, 1.645, 18.2], [3.953, 5.361, 19.781], [8.866, 7.485, 14.72], [9.123, 1.368, 19.653], [7.847, 7.862, 24.319], [8.133, 5.986, 21.781], [8.996, 4.913, 23.306], [5.514, 1.76, 22.319], [3.388, 1.977, 19.56], [2.537, 1.92, 22.67], [4.717, 5.2, 21.897], [6.907, 9.996, 20.087], [2.152, 4.826, 23.149], [2.801, -0.197, 23.911], [8.306, 8.817, 21.837], [6.208, 3.682, 22.164], [7.703, 6.621, 19.206], [2.77, 2.649, 17.849], [1.862, 3.334, 20.212], [10.08, 6.573, 23.792], [3.996, 8.74, 23.382], [8.408, 8.449, 19.801], [8.746, 9.446, 14.437], [4.454, 3.461, 24.226], [5.314, -0.179, 23.872], [7.841, 3.1, 23.21], [5.173, 9.226, 16.705], [2.256, 6.38, 20.686], [8.802, 5.139, 20.051], [5.883, 1.226, 16.409], [9.208, 1.605, 23.089], [9.662, 0.598, 13.737], [0.029, 0.156, 23.699], [1.983, 8.626, 18.792], [7.191, 3.029, 16.453], [6.65, -0.08, 22.246], [0.811, 3.415, 18.371], [9.774, 9.901, 19.406], [2.7, 7.154, 23.608], [1.51, 0.024, 22.178], [4.83, 6.33, 15.394], [1.116, 6.631, 22.4], [5.621, 8.575, 21.979], [0.124, 1.571, 21.544], [10.335, 4.872, 21.668], [0.658, 8.6, 22.515], [4.91, 5.018, 17.992], [6.687, 5.712, 13.466], [2.962, 8.454, 14.994], [1.545, 4.478, 12.957], [4.591, 2.223, 13.558], [10.001, 5.878, 15.942], [3.265, 4.572, 16.363], [4.328, 0.053, 14.575], [4.033, 8.157, 13.11], [4.569, 3.391, 20.212], [1.749, 9.906, 13.609], [10.069, 7.166, 20.329], [1.891, 6.352, 15.331], [2.032, 9.968, 16.401], [0.822, 3.867, 16.364], [5.742, 3.867, 15.22], [0.227, 1.433, 18.051], [6.912, 9.937, 14.817], [8.546, 6.327, 12.376], [9.919, 5.276, 13.848], [1.147, 1.453, 15.27], [6.266, 6.857, 17.402], [3.08, 2.776, 15.134]]}, "run_times": ["melt and quench of 2 cells with the learned potential PET-MAD, 64 runs (166 atoms): 2,621 to 6,286 s each on 4 vCPUs (AMD EPYC, Intel Xeon).", "r²SCAN relaxation, 128 runs (166 atoms): 142 to 2,035 s each on 16 vCPUs (AMD EPYC, Intel Xeon).", "HSE06 single point, 4 runs (166 atoms): 445 to 639 s each on 16 vCPUs (AMD EPYC)."]}